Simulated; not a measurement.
{"formula": "Cu2CdSiSe3S", "space_group": "Cm", "property": "piezoelectric response", "method": {"name": "r²SCAN, from the Berry phases and stresses of strained cells, the Born charges and the vibrations at Γ, at 0 K", "program": "dft", "known_error": "In our tests of r²SCAN on three crystals like wurtzite, d₃₃ was 2 to 20% from the measured one, and a soft crystal's coefficients, or those whose electrons' and atoms' parts largely cancel, can be much further off."}, "notes": ["The coefficients are the independent ones of one domain, in Voigt's notation, with x along a and y in the plane of a and b. e is for a held strain, and d for a free crystal.", "The remaining notes are on the crystal's structure and ground state.", "r²SCAN puts Cu's and Ag's filled d levels too high, so such a compound's gap is typically 0.6 to 1.1 eV too narrow, and can close."], "caution": "Some of these results are doubtful; see the notes after them.", "structure": {"cell": {"a": 7.996, "b": 8.022, "c": 6.658, "beta": 126.3}, "sites": [["Cu", "4b", 0, 0.2357, 0], ["Cd", "2a", 0.4883, 0, 0.4791], ["Si", "2a", 0.9994, 0, 0.4806], ["Se", "2a", 0.6423, 0, 0.2172], ["Se", "4b", 0.1274, 0.2235, 0.7484], ["S", "2a", 0.0897, 0, 0.2321]], "relaxed_in": "r²SCAN", "starting_structure": "a calculated one from the Open Quantum Materials Database"}, "values": {"largest_longitudinal_e_C_per_m2": 0.25, "largest_longitudinal_d_pC_per_N": 3.2, "largest_shear_d_pC_per_N": 6.6, "size_of_hydrostatic_d_pC_per_N": 0.9, "largest_longitudinal_g_mV_m_per_N": 33.2, "largest_thickness_coupling_k2_percent": 0.6, "largest_shear_thickness_coupling_k2_percent": 1.5, "largest_clamped_film_e31f_C_per_m2": 0.23, "largest_harvesting_figure_GPa": 0.6, "e_C_per_m2": {"e11": 0.01, "e12": 0.03, "e13": 0.02, "e15": -0.2, "e24": 0.23, "e26": 0.02, "e31": -0.05, "e32": 0.15, "e33": 0.07, "e35": 0.01}, "d_pC_per_N": {"d11": -0.1, "d12": 0.2, "d13": 0.2, "d15": -5.3, "d24": 6.5, "d26": 1.3, "d31": -1.3, "d32": 1.3, "d33": 0.9, "d35": 0.2}, "elastic_constants_GPa": {"C11": 115, "C12": 40.8, "C13": 58.9, "C22": 121, "C23": 57.8, "C33": 86.8, "C44": 36.2, "C55": 37.4, "C66": 17.2, "C15": -0.5, "C25": 0.0, "C35": -1.0, "C46": -0.6}}, "ground_state": {"method": "r²SCAN", "program": "dft", "energy_above_hull_meV_per_atom": 7, "magnetic_order": "none"}, "notes_on_the_results": {"notes": ["The longitudinal e is largest in size along (x, y, z) = (0.04, 0.79, 0.61), at +0.25 C/m². Of that, −0.64 comes from the electrons with the atoms held, and +0.89 from the atoms' shifts.", "A plate's most nearly longitudinal thickness vibration has a coupling k² of up to 0.6%, with the plate's normal along (x, y, z) = (0.05, 0.76, 0.65). Along it, the static permittivity with the cell held is 10.7, and the stiffness against stretching is 119 GPa. A shear thickness vibration's k² is up to 1.5%, with the normal along b. Its motion is along (x, y, z) = (−0.03, 0.00, 1.00), with an e of 0.23 C/m² in size and a stiffness at zero field of 36.3 GPa. The static permittivity along that normal is 11.2.", "In a film that its substrate holds in the plane, the transverse coefficient e₃₁,f, which is the charge on its faces for a stretch in the plane, is up to 0.23 C/m² in size, with the film's normal along (x, y, z) = (0.80, 0.00, 0.61). With that normal, e₃₁,f is +0.23 C/m² for a stretch along (x, y, z) = (−0.61, 0.00, 0.80), against +0.17 for one across that. Of the +0.23, −0.60 comes from the electrons with the atoms held, and +0.83 from the atoms' shifts. The harvesting figure e₃₁,f²/ε is up to 0.6 GPa, with the normal along (x, y, z) = (0.79, 0.00, 0.61), where the film's relative permittivity is 10.7.", "In size, the largest longitudinal d is 3.2 pC/N, along (x, y, z) = (0.06, 0.79, 0.61). The largest voltage coefficient g of a plate with electrodes on its faces, which is d over the free crystal's permittivity, both along its normal, is 33.2 mV m/N, along (x, y, z) = (0.05, 0.78, 0.63). The largest shear coefficient of any cut is 6.6 pC/N in size, with the field along b, and the shear in a plane that contains the field. The hydrostatic coefficient, which is the polarisation that an equal pressure on all sides gives, is 0.9 pC/N in size.", "The electrons' and the atoms' parts largely cancel, so e and the figures that follow from it are rough."]}, "run_times": {"this_property": ["r²SCAN DFPT Γ-point phonons, permittivity and Born charges with their ground state (8 atoms, 128 k-points, 432-point k-mesh for the density and further k-points of its own for the field's response): 2.2 min on 16 vCPUs (AMD EPYC).", "r²SCAN single point with Berry-phase polarisation, 7 runs (8 atoms, 448 k-points): 29 to 66 s each on 16 vCPUs (AMD EPYC), summing to 5.7 min.", "r²SCAN single point with Berry-phase polarisation, 2 runs (8 atoms, 448 k-points): 92 s to 1.7 min each on 4 vCPUs (AMD EPYC).", "Together these used 2.3 vCPU-hours."]}}